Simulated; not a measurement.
{"formula": "In7AlAs8", "space_group": "F-43m", "property": "Pockels effect", "method": {"name": "r²SCAN perturbation theory for χ⁽²⁾, the Raman tensors and the Born charges, and r²SCAN+rVV10 finite displacements for the vibrations at Γ, in a clamped cell at 0 K and at low optical frequency", "program": "The DFT code, with our own scripts for combining those by Veithen, Gonze and Ghosez's formula", "known_error": "The error of these figures isn't known, since our tests against measurement counted no such run."}, "notes": ["A direction in square brackets is a lattice vector's."], "caution": "Some of these results are doubtful; see the notes after them.", "structure": {"cell": {"a": 12.055}, "sites": [["In", "4a", 0, 0, 0], ["In", "24g", 0.0007, 0.25, 0.25], ["Al", "4b", 0.5, 0.5, 0.5], ["As", "16e", 0.3804, 0.3804, 0.3804], ["As", "16e", 0.875, 0.875, 0.875]], "relaxed_in": "r²SCAN+rVV10", "starting_structure": "an ordered model of a disordered alloy, made by putting other elements into a structure from the Materials Project or the Crystallography Open Database and relaxing it with the learned potential PET-OMat"}, "values": {"largest_r_pm_per_V": null, "largest_n3r_pm_per_V": null, "largest_n3r_over_the_permittivity_along_the_field_pm_per_V": null}, "ground_state": {"method": "r²SCAN+rVV10", "program": "dft", "energy_above_hull_meV_per_atom": 8, "magnetic_order": "none"}, "notes_on_the_results": {"notes": ["This run failed a check, so its figures are only in these notes, as calculated, and aren't given as values. In r²SCAN+rVV10 the least direct gap is only 0.41 eV, under our limit of 0.7 eV, below which a response of third order depends strongly on the gap, and may not be converged.", "The electrons' response keeps r²SCAN's own gap, which is about 0.4 eV on its k-mesh, though a mesh can miss the band edges. The cell is clamped, as above its acoustic resonances, so the part that a piezoelectric strain adds is left out.", "r in pm/V, with its electrons' and its ions' parts in brackets, and x, y and z along a, b and c: r₄₁ = +2.70 (+4.51, −1.81), and symmetry gives the rest.", "The largest coefficient for any polarisation of the light and direction of the field is 3.12 pm/V, for light polarised along [111] and a field along [111]. The clamped permittivity along that field is 14.7.", "Of that coefficient, taken as positive, the electrons give +5.20 pm/V and the ions −2.09. The ions' largest parts come from the vibrations at 219 cm⁻¹ (−1.04 pm/V, with its kinetic energy 71% on As and 29% on In), 206 cm⁻¹ (−0.64 pm/V, with 75% on As and 25% on In) and 222 cm⁻¹ (−0.30 pm/V, with 66% on As and 34% on In).", "The electrons' refractive index n at low frequency is 3.460. A field E changes the refractive index n by −n³rE/2.", "The product n³r reaches 129 pm/V, for about the same light and field as r.", "The ratio of n³r to the clamped permittivity along the field reaches 8.78 pm/V, for about the same light and field as r.", "The remaining notes are on the crystal's structure and ground state.", "In r²SCAN+rVV10, a gap as narrow as this crystal's is often half the real one, or less."]}, "run_times": {"this_property": ["r²SCAN DFPT Raman tensors and χ⁽²⁾ with their ground state (16 atoms, 3×3×3 k-mesh, 5×5×5 k-mesh for the density and further k-points of its own for the field's response): 5.7 min on 16 vCPUs (AMD EPYC).", "r²SCAN+rVV10 finite-difference Γ-point phonons with their ground state (16 atoms, 5×5×5 k-mesh): 2.4 min on 16 vCPUs (AMD EPYC).", "r²SCAN DFPT permittivity and Born charges with their ground state (16 atoms, 5×5×5 k-mesh, further k-points of its own for the field's response): 87 s on 16 vCPUs (AMD EPYC).", "Together these used 2.5 vCPU-hours."]}}